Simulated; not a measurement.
{"kind": "a ferroelectric domain wall in a random alloy", "material": "Al₀.₇₅₀Ga₀.₂₅₀N", "phase": "wurtzite (P6₃mc), whose non-polar parent has flat hexagonal layers. That phase is assumed, and needn't be the stable one, nor switch in practice", "condition": "on its own relaxed lattice", "wall": "180° wall on (10-10), the zigzag inversion boundary IDB*", "method": "Plane-wave PAW DFT at 0 K, with no applied field and no zero-point energy, in the DFT code, whose builds are named with the runs below. The main method is r²SCAN+rVV10, on whose forces the structures were relaxed. The periodic cell has 216 sites and two walls, and is 24 Å long. It holds one random arrangement (number 2), with the guests spread evenly over the planes, and its lattice is the single domain's, relaxed in the host's shape. The wall's energy is the mean of four walls, from two cells in which the domains have changed places, so that the alloy's local preference for either domain cancels. One wall was then put at four places, 2.7 Å apart, which climbing elastic bands join, with the wall held flat, so that all the rows of atoms in one plane reverse together. A wall that moves row by row meets lower barriers. The learned potential PET-MAD proposed starts and steps. It relaxed 6 shaken copies of each single domain, 11 of each place of the wall and several starting paths for each band, and DFT tried the lowest. A copy of a single domain in which a row had reversed wasn't counted, though in a rich alloy one can be lower. The values in r²SCAN, PBEsol, LDA and HSE06 are single points on the main method's structures, stretched as each one's lattice of the pure host is, which tend to agree better than separate relaxations would. In a rich alloy the pure host's stretch leaves the other methods under stress. The DFT code's energies are on a shifted 2×2×1 k-mesh, at a cutoff of 540 eV (510 in HSE06). Its search for lower electronic states was on for each of those points, which were closed shells, without spin.", "numerical_checks": "One arrangement in a small cell is only a sample. Along one series of AlScN the wall's energy strayed from a smooth trend by up to about 20%. Barriers hold only for the cell that is named, since in AlN eight lone defects' effects on one changed by 100% of their mean size, on average, in a cell of twice the area.", "series": ["The 180° wall on (10-10), the zigzag inversion boundary IDB*, in AlN alloyed with Ga, in arrangement 2, changing the share of its Al that is replaced", "The 180° wall on (10-10), the zigzag inversion boundary IDB*, in AlN with about 25% of its Al replaced, in arrangement 2, changing the guests"], "lab_check": "No measured barrier or binding energy was found, nor any directly measured wall energy, so those are unchecked. The main method met five of six marks on walls' structure and gap, which were set beforehand. At GaN's (10-10) wall one domain's Ga layers lie 7.5 pm along c from the other's N layers, against a measured 8 ± 1 (7% less), and the wall expands by 4.7 pm, against 0 ± 4, which is the miss (1.7% of the planes' spacing; Labat et al., doi:10.1021/acsnano.5b03857). That plane is lower than (11-20), as is seen. The gap there is unchanged within 0.4%, where luminescence suggests a fall of 0.55% (arXiv:1607.04036). That met its mark only barely, so small changes of a gap shouldn't be trusted. In GaN with 31% Sc, the steps between facing columns are 2% larger for the metals, and 15% smaller for N, than those imaged in a film that its authors modelled at that share (arXiv:2312.08645).", "wall_energy_mJ_per_m2": {"r²SCAN+rVV10": 281, "r²SCAN": 268, "PBEsol": 272, "LDA": 289, "HSE06": 268}, "mean_barrier_of_the_three_steps_in_both_directions_mJ_per_m2": {"r²SCAN+rVV10": 572, "r²SCAN": 571, "PBEsol": 527, "LDA": 554, "HSE06": 568}, "agreement": "The methods agree on the sign of the wall's energy, and span 7% of the largest value. The methods agree on the sign of the mean barrier to one step of the wall, and span 8% of the largest value.", "frame": "The wall lies in the xy plane, with the domain A above it and B below, and a step moves it upwards, so that B grows. From the non-polar parent, A's cations are shifted against its anions towards +x, and B's towards −x, and at a 90° wall both towards +z as well. A row is a line of atoms along x.", "steps": [{"band": 1, "cations_in_the_rows_that_reverse": {"Ga": 3, "Al": 9}, "barrier_upwards_and_downwards_eV": {"r²SCAN+rVV10": [3.341, 3.336], "r²SCAN": [3.341, 3.337], "PBEsol": [3.093, 3.086], "LDA": [3.206, 3.197], "HSE06": [3.315, 3.315]}}, {"band": 2, "cations_in_the_rows_that_reverse": {"Al": 9, "Ga": 3}, "barrier_upwards_and_downwards_eV": {"r²SCAN+rVV10": [3.372, 3.387], "r²SCAN": [3.371, 3.385], "PBEsol": [3.121, 3.133], "LDA": [3.234, 3.242], "HSE06": [3.342, 3.352]}}, {"band": 3, "cations_in_the_rows_that_reverse": {"Ga": 3, "Al": 9}, "barrier_upwards_and_downwards_eV": {"r²SCAN+rVV10": [3.378, 3.38], "r²SCAN": [3.378, 3.38], "PBEsol": [3.124, 3.125], "LDA": [3.232, 3.238], "HSE06": [3.346, 3.348]}}], "in_r²SCAN+rVV10": {"lattice_Å": {"a": 3.12, "c": 5.031}, "shift_between_the_domains_as_a_share_of_the_pure_host's": 1.027, "wall's_area_in_the_cell_Å2": 94.2, "pure_host's_wall_energy_mJ_per_m2": 257, "bonds_and_charges": {"about": "An ion's neighbours are the counter-ions within 1.27 times the mean of its three shortest bonds.", "in_a_single_domain": {"Al": {"ions_by_number_of_neighbours": {"4": 81}, "shortest_mean_longest_bond_Å": [1.874, 1.89, 1.91], "least_and_most_Bader_charge": [2.5, 2.5]}, "N": {"least_and_most_Bader_charge": [-2.5, -2.08]}, "Ga": {"ions_by_number_of_neighbours": {"4": 27}, "shortest_mean_longest_bond_Å": [1.933, 1.943, 1.961], "least_and_most_Bader_charge": [1.65, 1.66]}}, "within_2.9_Å_of_the_walls": {"Al": {"ions_by_number_of_neighbours": {"4": 36}, "shortest_mean_longest_bond_Å": [1.859, 1.883, 1.924], "least_and_most_Bader_charge": [2.5, 2.51]}, "N": {"least_and_most_Bader_charge": [-2.5, -2.07]}, "Ga": {"ions_by_number_of_neighbours": {"4": 12}, "shortest_mean_longest_bond_Å": [1.911, 1.938, 2.003], "least_and_most_Bader_charge": [1.65, 1.68]}}}}, "gap_on_the_k-mesh,_which_misses_Γ,_in_a_single_domain_and_with_the_walls_eV": {"r²SCAN+rVV10": [4.91, 4.8], "HSE06": [5.73, 5.63]}, "structure_in_r²SCAN+rVV10": {"about": "The atoms within 2.9 Å of the plane where the domains were joined, in Å.", "cell": [[10.062, 0.0, 0.0], [0.0, 9.361, 0.0], [0.011, 1.557, 24.39]], "atoms": ["Ga -0.353 6.229 -1.823", "N 2.762 6.235 -1.816", "Al -0.338 0.006 -1.821", "N 2.758 0.002 -1.822", "Al -0.350 3.119 -1.805", "N 2.777 3.118 -1.773", "Al 4.662 6.241 -1.810", "N 7.770 6.200 -1.854", "Al 4.653 -0.005 -1.789", "N 7.841 -0.001 -1.865", "Al 4.660 3.119 -1.793", "N 7.834 3.157 -1.797", "Al 2.168 7.799 -0.958", "N 0.247 7.828 -0.945", "Al 2.164 1.558 -0.945", "N 0.242 1.561 -0.956", "Al 2.172 4.679 -0.936", "N 0.262 4.645 -0.926", "Ga 7.207 7.795 -0.959", "N 5.209 7.794 -0.920", "Ga 7.215 1.561 -0.947", "N 5.221 1.559 -0.926", "Al 7.194 4.681 -0.942", "N 5.280 4.681 -0.974", "Al 0.320 7.796 0.938", "N 2.228 7.797 0.917", "Al 0.324 1.568 0.935", "N 2.235 1.593 0.935", "Al 0.328 4.672 0.955", "N 2.251 4.646 0.944", "Al 5.379 7.797 0.950", "N 7.293 7.794 0.981", "Al 5.368 1.563 0.952", "N 7.281 1.564 0.996", "Ga 5.357 4.675 0.965", "N 7.354 4.682 0.931", "Ga 2.867 9.366 1.806", "N -0.281 9.365 1.770", "Al 2.849 3.115 1.821", "N -0.269 3.115 1.829", "Ga 2.855 6.236 1.829", "N -0.262 6.237 1.820", "Al 7.896 9.358 1.812", "N 4.798 9.356 1.779", "Al 7.902 3.127 1.817", "N 4.738 3.083 1.847", "Al 7.902 6.235 1.823", "N 4.796 6.276 1.860"]}, "run_times": ["r²SCAN+rVV10 relaxation of the unit cell, with starts or steps proposed by the learned potential PET-MAD, and its Berry phases (4 atoms): 26 s on 8 vCPUs (AMD EPYC).", "r²SCAN+rVV10 relaxations and elastic bands of a clean wall in the DFT code, with starts or steps proposed by the learned potential PET-MAD (36 atoms): 259 s on 8 vCPUs (AMD EPYC).", "r²SCAN+rVV10 single points, with a search for lower electronic states (36 atoms): 39 s on 8 vCPUs (AMD EPYC).", "r²SCAN+rVV10 relaxations of the alloy's two single domains, in the DFT code, with starts or steps proposed by the learned potential PET-MAD (216 atoms): 195 s on 16 vCPUs (AMD EPYC).", "r²SCAN+rVV10 relaxations of the alloy with the wall at one place, in the DFT code, with starts or steps proposed by the learned potential PET-MAD, 5 runs (216 atoms): 139 to 193 s each on 16 vCPUs (AMD EPYC).", "r²SCAN+rVV10 elastic bands of one step of the wall, in the DFT code, with starts or steps proposed by the learned potential PET-MAD, 3 runs (216 atoms): 693 to 773 s each on 16 vCPUs (AMD EPYC).", "r²SCAN+rVV10 single points, with a search for lower electronic states (216 atoms): 380 s on 16 vCPUs (AMD EPYC).", "r²SCAN relaxation of the unit cell, with starts or steps proposed by the learned potential PET-MAD, and its Berry phases (4 atoms): 22 s on 8 vCPUs (AMD EPYC).", "r²SCAN single points, with a search for lower electronic states (216 atoms): 259 s on 16 vCPUs (AMD EPYC).", "PBEsol relaxation of the unit cell, with starts or steps proposed by the learned potential PET-MAD, and its Berry phases (4 atoms): 20 s on 8 vCPUs (AMD EPYC).", "PBEsol single points, with a search for lower electronic states (216 atoms): 241 s on 16 vCPUs (AMD EPYC).", "LDA relaxation of the unit cell, with starts or steps proposed by the learned potential PET-MAD, and its Berry phases (4 atoms): 17 s on 8 vCPUs (AMD EPYC).", "LDA single points, with a search for lower electronic states (216 atoms): 196 s on 16 vCPUs (AMD EPYC).", "HSE06 relaxation of the unit cell, with starts or steps proposed by the learned potential PET-MAD (4 atoms): 19 s on 8 vCPUs (AMD EPYC).", "HSE06 single points, with a search for lower electronic states (216 atoms): 129 s on one H200."]}